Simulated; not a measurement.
{"material": "amorphous Si₆₁B₃₂Zn₇ oxide", "nominal_atomic_percent": {"B": 11.55, "O": 63.9, "Si": 22.02, "Zn": 2.53}, "how_its_cells_were_made": "The learned potential PET-MAD-S 1.6 cooled 6 melts of about 101 atoms (starting temperature 4000 to 4500 K) at 110 to 120 K/ps, with its pressure corrected to DFT's, to 45% of their starting temperature, and then to 300 K in a few ps. VASP, in r²SCAN+rVV10 without spin, then relaxed each glass's atoms and volume at 0 K. Springs kept the hot anions from pairing. So fast a quench leaves more disorder than a real glass has, and the composition may really crystallise or unmix.", "cell": "Number 3 of 6. One cell's values scatter about the glass's.", "atoms_in_the_cell": {"B": 12, "O": 66, "Si": 23, "Zn": 2}, "structure": {"method": "A learned potential's quench, last relaxed in r²SCAN+rVV10 by our DFT code.", "cubic_cell_side_angstrom": 11.419, "positions_angstrom": {"B": [[8.68, 11.42, 11.01], [5.62, 8.6, 2.37], [9.92, 4.14, 9.35], [7.7, 6.38, 8.62], [6.95, 4.35, 2.16], [10.1, 2.09, 3.95], [9.27, 7.7, 10.12], [1.62, 6.4, 11.18], [9.73, 2.25, 7.8], [5.47, 10.2, 4.13], [10.44, 1.83, 0.07], [1.08, 1.26, 10.24]], "O": [[5.61, 4.41, 1.9], [4.54, 8.59, 8.07], [1.63, 0.28, 11.02], [0.77, 5.23, 3.26], [9.02, 1.82, 4.73], [1.51, 7.13, 10.05], [10.79, 2.66, 7.01], [7.06, 3.63, 6.15], [6.31, 0.08, 7.76], [2.68, 6.69, 0.64], [8.49, 7.94, 11.22], [5.15, 1.84, 1.81], [3.57, 1.41, 4.0], [0.19, 2.12, 10.83], [10.51, 8.23, 10.02], [9.91, 2.78, 0.9], [5.71, 8.93, 3.7], [4.46, 8.07, 10.68], [5.1, 4.7, 4.79], [5.27, 10.5, 5.46], [0.85, 5.34, 0.07], [5.57, 1.01, 10.1], [9.0, 1.21, 7.34], [8.07, 0.27, 9.81], [7.8, 4.35, 1.1], [5.46, 11.19, 3.2], [9.56, 4.67, 10.55], [4.83, 3.33, 11.03], [5.42, 7.03, 6.08], [1.58, 2.97, 4.58], [5.99, 2.19, 4.29], [10.53, 3.39, 3.88], [0.16, 7.61, 1.84], [10.79, 4.8, 8.51], [10.32, 7.17, 3.77], [1.68, 3.74, 7.77], [10.39, 11.15, 5.57], [0.55, 7.75, 7.7], [5.07, 4.84, 7.38], [10.8, 1.06, 3.35], [6.31, 3.06, 8.76], [3.16, 3.41, 1.76], [3.58, 10.38, 9.72], [9.85, 0.62, 11.34], [10.07, 5.35, 1.7], [8.11, 10.51, 0.43], [3.77, 2.49, 8.8], [7.38, 4.26, 3.47], [6.53, 7.09, 8.55], [1.41, 0.24, 4.73], [11.36, 9.79, 3.52], [9.44, 2.89, 8.98], [2.47, 9.34, 0.42], [4.38, 8.23, 1.92], [0.23, 4.85, 5.88], [9.25, 9.0, 2.16], [7.77, 11.11, 5.6], [6.7, 8.58, 1.55], [7.73, 5.11, 8.13], [6.14, 9.87, 9.78], [2.68, 1.62, 6.55], [1.1, 9.64, 9.51], [1.42, 1.39, 8.92], [8.83, 6.92, 9.1], [6.9, 9.05, 6.91], [3.01, 5.9, 5.95]], "Si": [[5.03, 1.32, 3.33], [2.18, 10.26, 10.53], [5.11, 2.49, 9.68], [4.58, 5.63, 6.02], [5.84, 7.91, 7.36], [6.55, 11.38, 9.36], [6.52, 4.15, 7.6], [4.68, 9.21, 9.57], [4.65, 3.28, 1.23], [2.41, 2.29, 8.0], [11.05, 6.24, 2.6], [11.35, 11.23, 4.27], [10.61, 8.53, 2.85], [6.39, 3.71, 4.67], [6.54, 10.56, 6.46], [0.52, 8.15, 9.25], [9.05, 0.62, 5.83], [8.14, 9.0, 0.98], [0.45, 4.09, 4.43], [0.17, 4.05, 7.31], [3.51, 8.09, 0.58], [9.37, 4.3, 0.7], [2.32, 1.56, 4.97]], "Zn": [[1.86, 4.48, 1.29], [1.79, 6.83, 6.85]]}}, "density": {"method": "The volume that VASP's r²SCAN+rVV10 gave after the learned potential's quench.", "known_error": "It was 4% from the measured density (root mean square) in 45 oxide glasses and dense films.", "g_per_cm3": 2.19}, "thermal_conductivity": {"method": "Calculated by the harmonic theory of Allen and Feldman, in r²SCAN+rVV10 without spin, by our plane-wave PAW DFT code. That relaxed the cell's atoms again at its volume, to 0.003 eV/Å, and found its force constants by perturbation theory, at 500 eV and Γ. They were interpolated to 4×4×4 wavevectors, with the long-ranged forces of the Born charges. A mode's diffusivity sums its couplings to the others by the heat flux, and we gave that sum's delta function a Gaussian's standard deviation of 1.6 meV, which is four spacings of the lower half of the modes. The modes have Bose–Einstein statistics, and the structure is frozen at every temperature. Anharmonicity, the long free paths of sound waves, any electrons' heat and a film's interfaces are left out.", "known_error": "It usually reads low, and it failed its check on films. For about 55 bulk oxide glasses at room temperature, it gave a median 0.8 of the measured value, and 0.65 to 1.1 for eight in ten. About a quarter of those were measured as diffusivities, which we multiplied by our own heat capacities. For 19 oxide and nitride films the median was 0.8 too, but that range was 0.5 to 1.6, and it predicted the changes between one laboratory's films no better than assuming none. In–Zn and In–Ga–Zn oxides read 0.45 to 0.75, and no oxide of Hf or Zr could be checked. Other temperatures are nearly unchecked, and the cold values can be much lower still, as Si₃N₄'s was at 100 K.", "at_300_k_w_per_m_k": 0.724, "along_x_y_and_z_at_300_k_w_per_m_k": [0.696, 0.677, 0.798], "by_temperature_w_per_m_k": {"100 K": 0.375, "150 K": 0.505, "200 K": 0.599, "250 K": 0.669, "300 K": 0.724, "400 K": 0.802, "500 K": 0.853, "600 K": 0.888}}, "dielectric_response": {"method": "Perturbation theory in r²SCAN+rVV10 by our DFT code, on a shifted 2×2×2 mesh, with the ions' part from the harmonic modes at Γ. One soft mode can dominate that part in a cell.", "known_error": "These weren't themselves checked against measurements. In 356 oxide cells both constants were a median 2% above those of a method in VASP, whose static constant erred by about 25% against measured oxides. That one was 1.6 to 1.8 times too high for five of nine films with much La or Zr, and only 0.4 to 0.6 of the four highest measured constants, those of Nb₂O₅, SrTa₂O₆, LaLuO₃ and a bismuth borate.", "electronic_dielectric_constant": 2.16, "static_dielectric_constant": 4.14, "mean_born_charges_e": {"B": 2.23, "O": -1.57, "Si": 3.19, "Zn": 1.69}}, "run_times": ["r²SCAN+rVV10 relaxation, perturbation theory with a field and Allen–Feldman sums in our DFT code (103 atoms): 535 s on 16 vCPUs (AMD EPYC)."]}